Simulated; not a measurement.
{"formula": "V3S4", "space_group": "C2/m", "property": "magnetic ground state among collinear orders", "method": {"name": "r²SCAN", "program": "dft", "known_error": "On metals of V to Ni other than oxides and halides in our tests, it told rightly whether a magnet has a net moment or is an antiferromagnet in 82 of 96, made strong magnets' net moments 14% too large on average, and gave moments to 13 of 22 that have no magnetic order. Its competing phases and elements may have used one too. Put on one zero, their energies agreed within 0.13 meV per atom in nine of ten, but about one magnetic run in fifty ended in another state."}, "notes": ["The moments are spins alone, and a site's is that within a sphere whose radius is about 0.4 of its atom's shortest bond.", "A label such as V1 counts that element's sites, in the structure's order.", "r²SCAN can give a metal moments that are too large, or that the real one lacks, and can choose the wrong order.", "r²SCAN's large moments on V made several metals' volumes over 5% too large in our tests."], "caution": "Some of these results are doubtful; see the notes after them.", "structure": {"cell": {"a": 12.696, "b": 3.401, "c": 6.013, "beta": 116.42}, "sites": [["V", "2a", 0, 0, 0], ["V", "4i", 0.2596, 0, 0.2921], ["S", "4i", 0.1165, 0, 0.4458], ["S", "4i", 0.3645, 0, 0.0233]], "relaxed_in": "r²SCAN", "starting_structure": "a measured one from the Crystallography Open Database"}, "values": {"magnetic_order": "antiferromagnetic", "kind_of_order_is_decided_in_this_method": true, "net_moment_μB_per_formula_unit": 0.0, "site_moments_μB": {"V1": [1.84, -1.84], "V2": [1.7, -1.7], "S1": [0.04, -0.04]}, "list_of_orders": [{"order": "the ground state's order (spins opposed in none of the V1–V2 pairs at 2.97 Å, half of the V2–V2 pairs at 3.12 Å, half of the V1–V2 pairs at 4.48 Å, all at 4.51 Å and all of the V2–V2 pairs at 5.47 Å)", "energy_meV_per_magnetic_atom": -130}, {"order": "spins opposed in none of the V1–V2 pairs at 2.97 Å, half of the V2–V2 pairs at 3.12 Å, half of the V1–V2 pairs at 4.48 Å, all at 4.51 Å and none of the V2–V2 pairs at 5.47 Å", "energy_meV_per_magnetic_atom": -126}, {"order": "spins opposed in all of the V1–V2 pairs at 2.97 Å, half of the V2–V2 pairs at 3.12 Å, half of the V1–V2 pairs at 4.48 Å, none at 4.51 Å and all of the V2–V2 pairs at 5.47 Å", "energy_meV_per_magnetic_atom": -89}, {"order": "parallel spins", "energy_meV_per_magnetic_atom": 0}]}, "measured": ["The measured magnetic order is antiferromagnetic, at low temperature (quoted by Kitaoka and Yasuoka, Journal of the Physical Society of Japan, 1980).", "A real order can be non-collinear, or repeat over a longer distance than any of the few arrangements that are calculated."], "ground_state": {"method": "r²SCAN", "program": "dft", "energy_above_hull_meV_per_atom": 0}, "notes_on_the_results": {"notes": ["By their coarse meshes of k-points, the list's energies can be several meV off.", "Its volume ends 6% larger than in the measured structure from which it began, which is beyond the usual error.", "Spins are parallel out to 2.97 Å, and opposed in half of the V2–V2 pairs at 3.12 Å and in all of the V1–V1 pairs at 3.40 Å.", "This is the lowest state found from 22 collinear starts. The list's distances and energies, per V, are from rougher runs with fewer k-points, on one structure close to the final one. With the two compared states relaxed and with the full k-points, this state lies 107 meV per V below parallel spins. The list leaves out further states, from −82 up.", "In its magnetic order, a distortion strains the crystal by up to 1.0% and shifts atoms by up to 0.02 Å, which is averaged out in the structure that is given. Before that averaging, V2 has 6 S at 2.35 to 2.52 Å.", "The ground state's bands, in r²SCAN, touch or overlap only slightly, and that functional can close a real gap."]}}